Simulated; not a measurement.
{"material": "amorphous Y₂O₃ on monolayer WSe₂", "family": "amorphous insulators on monolayer channels", "design": {"channel": "WSe2", "host": "Y", "guest": null, "share": 0.2, "nitrogen": 0}, "what": "one periodic stack of amorphous Y₂O₃ and monolayer WSe₂, with two interfaces", "formula": "W12Y46H8O73Se24", "method": "A stack is periodic, with one perfect trigonal prismatic sheet of 12 formula units between the two faces of a film of the insulator. The film was melted and quenched alone by the learned potential PET-MAD, with every mass set to 25 u, and four hydrogens on each face, which extra anions balance (two H₂O in an oxide). Restraints kept it within 21 Å, the anions apart, and each hydrogen on an anion near its face. That potential, with D3's dispersion, laid the sheet on the film and set the stack's height. Then r²SCAN+rVV10 relaxed its atoms for up to about eight steps at Γ, and r²SCAN at one other k-point lined up the sheet and the film's middle by the potentials at their atoms. The insulator's edges are medians over 6 cells of the glass alone, which PET-MAD quenched and r²SCAN relaxed. They are from PBE0 with 1/ε∞ of exact exchange, in one snapshot of PET-MAD's zero-point and 300 K vibrations. The sheet is cut from the 2H crystal, as r²SCAN+rVV10 relaxes that. Its edges are the free sheet's in HSE06, each moved as spin–orbit coupling moves r²SCAN's. The code is our DFT code, but for the crystal, the spin–orbit shifts and the glass's ε∞, which are VASP's.", "check_against_measurements": {"summary": "This method failed its check, against 20 barriers for holes by photoemission on MoS₂ and WS₂ of one or more layers. A change of insulator was 1.31 eV off (root mean square), where 0.5 was allowed and predicting no change gives 1.28. The values were 1.0 eV off, and the worst, one each of TiO₂ and ZnO, 2.5 eV. Three changes of channel on silica were 0.95 eV off, against 0.57. Six conduction edges by internal photoemission were from 0.4 eV too low to 1.4 eV too high. These figures are from before hydrogen was tethered to the anions in the melt. The channel's gap, which the barrier for electrons subtracts, is unchecked, as are the density, the permittivity and the bonds.", "properties": {}}, "caveats": ["The barriers rest on the dipoles of the film's faces, which the potential and the assumed amount of hydrogen set, and the standard errors leave that out. The potential feels no long-range field, and nothing keeps a film unpolarised. So a stack's barriers are for the film's middle, between faces whose own can differ by 2 eV. An insulator that is grown on a sheet may meet it quite differently, and its screening of the sheet's gap isn't included.", "A stack has a gap if r²SCAN gives it over 0.3 eV at its one k-point. The others are averaged in, and the mean is unsound if they are the majority.", "By our own rule, a cell is partly crystallised if its cations' strongest Bragg peak is over half a perfect crystal's. Glassy ones have 0.15 to 0.4 of it, and some lie between.", "The hybrid's gaps of these glasses can miss those of real films by about 2 eV either way. Silica's is 9.9 eV against a measured 8.9 (Afanas'ev and Stesmans, 2000).", "The quick quench leaves defects in some films, such as molecules of water, or silicon with under four anions."], "this_stack": {"electron_barrier_ev": 2.743, "hole_barrier_ev": 0.957, "r2scan_gap_at_one_k_point_ev": 1.602}, "mean_of_all_stacks": {"electron_barrier_ev": 2.55, "hole_barrier_ev": 1.151, "percent_with_a_gap": 100.0}, "partly_crystallised": false, "strongest_bragg_peak_of_the_cations": 0.354, "closest_pair_across_without_hydrogen": {"atoms": "Se–O", "angstrom": 2.86}, "hydrogens_on_no_anion": 0, "quench_ps": 15.0, "structure_from_learned_potential": {"lattice_angstrom": [[11.424, 0.0, 0.0], [-5.712, 9.894, 0.0], [0.0, 0.0, 25.163]], "sites_fractional": [["W", 0.1717, 0.6665, 0.0802], ["Se", 0.8391, 0.332, 0.0122], ["Se", 0.8347, 0.3341, 0.1421], ["W", 0.3371, 0.9981, 0.0786], ["Se", 0.0065, 0.6664, 0.0123], ["Se", 0.0003, 0.6632, 0.1433], ["W", 0.1721, 0.1644, 0.0786], ["Se", 0.8381, 0.8324, 0.0122], ["Se", 0.8371, 0.8321, 0.1448], ["W", 0.3394, 0.4999, 0.0798], ["Se", 0.005, 0.1661, 0.0141], ["Se", 0.0054, 0.1657, 0.1444], ["W", 0.5047, 0.8326, 0.0789], ["Se", 0.1729, 0.5004, 0.0152], ["Se", 0.1716, 0.4989, 0.1461], ["W", 0.5052, 0.3317, 0.0768], ["Se", 0.1708, 0.998, 0.0122], ["Se", 0.1704, 0.9979, 0.1449], ["W", 0.6711, 0.6659, 0.0782], ["Se", 0.3366, 0.3329, 0.012], ["Se", 0.3404, 0.331, 0.1438], ["W", 0.8368, 0.998, 0.0786], ["Se", 0.5038, 0.6655, 0.0125], ["Se", 0.5059, 0.6665, 0.1453], ["W", 0.6688, 0.1644, 0.0775], ["Se", 0.3371, 0.8309, 0.0131], ["Se", 0.3384, 0.8331, 0.1457], ["W", 0.8352, 0.4997, 0.0766], ["Se", 0.5029, 0.1634, 0.0111], ["Se", 0.5039, 0.1662, 0.144], ["W", 0.0036, 0.8324, 0.0784], ["Se", 0.6703, 0.5001, 0.0105], ["Se", 0.6696, 0.4975, 0.1437], ["W", 0.0055, 0.3337, 0.0796], ["Se", 0.671, 0.9979, 0.0118], ["Se", 0.6715, 0.0006, 0.1445], ["Y", 0.1093, 0.4781, 0.6151], ["O", 0.9506, 0.4316, 0.6777], ["O", 0.5429, 0.0827, 0.4404], ["Y", 0.6628, 0.9796, 0.474], ["Y", 0.9271, 0.7279, 0.3633], ["Y", 0.3268, 0.9597, 0.7514], ["Y", 0.255, 0.0706, 0.3731], ["O", 0.7917, 0.5586, 0.31], ["Y", 0.7954, 0.4761, 0.6237], ["Y", 0.0644, 0.8395, 0.6182], ["O", 0.1224, 0.2747, 0.6788], ["Y", 0.7378, 0.7888, 0.5925], ["O", 0.0143, 0.5946, 0.5861], ["O", 0.2397, 0.736, 0.7829], ["Y", 0.4035, 0.6259, 0.5068], ["O", 0.3337, 0.1453, 0.6988], ["Y", 0.7072, 0.5957, 0.718], ["O", 0.9527, 0.0726, 0.288], ["Y", 0.6444, 0.1816, 0.7157], ["O", 0.1449, 0.4923, 0.9011], ["O", 0.7672, 0.3135, 0.3289], ["O", 0.5013, 0.1672, 0.7828], ["Y", 0.6196, 0.6957, 0.8326], ["O", 0.7802, 0.4459, 0.4254], ["Y", 0.4426, 0.3193, 0.7603], ["O", 0.9114, 0.6705, 0.6752], ["O", 0.5755, 0.6316, 0.5434], ["Y", 0.8831, 0.0183, 0.3729], ["O", 0.464, 0.51, 0.7179], ["Y", 0.3309, 0.6041, 0.7574], ["O", 0.257, 0.0773, 0.4562], ["O", 0.9954, 0.2746, 0.5766], ["Y", 0.2255, 0.7115, 0.4324], ["O", 0.7833, 0.197, 0.5031], ["O", 0.7883, 0.1163, 0.6801], ["O", 0.6285, 0.5048, 0.8093], ["Y", 0.3574, 0.4434, 0.3971], ["O", 0.8686, 0.7175, 0.4465], ["O", 0.2432, 0.2494, 0.7918], ["Y", 0.8896, 0.4613, 0.2656], ["O", 0.5364, 0.645, 0.4325], ["O", 0.2476, 0.3737, 0.2453], ["O", 0.8148, 0.8593, 0.8663], ["O", 0.705, 0.9471, 0.5597], ["O", 0.2388, 0.6082, 0.683], ["O", 0.4578, 0.1897, 0.3269], ["O", 0.4318, 0.9673, 0.5856], ["Y", 0.666, 0.5808, 0.4755], ["Y", 0.9467, 0.8088, 0.816], ["Y", 0.078, 0.2959, 0.295], ["O", 0.2207, 0.8391, 0.6743], ["O", 0.2143, 0.0258, 0.5749], ["Y", 0.4502, 0.5195, 0.6305], ["Y", 0.2351, 0.7053, 0.3111], ["Y", 0.7479, 0.4003, 0.8096], ["Y", 0.6537, 0.2835, 0.4842], ["O", 0.9969, 0.9773, 0.651], ["O", 0.9246, 0.0736, 0.7674], ["O", 0.3129, 0.6132, 0.3743], ["Y", 0.2031, 0.3681, 0.8478], ["Y", 0.0091, 0.2568, 0.4844], ["O", 0.0008, 0.1956, 0.8834], ["O", 0.5052, 0.3793, 0.4402], ["O", 0.5056, 0.4998, 0.3286], ["Y", 0.8132, 0.0419, 0.838], ["Y", 0.3983, 0.8109, 0.6408], ["O", 0.8755, 0.0165, 0.4593], ["O", 0.1459, 0.805, 0.4875], ["O", 0.9897, 0.25, 0.388], ["O", 0.9106, 0.2789, 0.241], ["O", 0.7647, 0.791, 0.3315], ["O", 0.2464, 0.258, 0.3445], ["O", 0.4586, 0.8362, 0.3041], ["O", 0.0579, 0.5002, 0.4669], ["O", 0.0733, 0.781, 0.8795], ["O", 0.1237, 0.4501, 0.7874], ["O", 0.6606, 0.9472, 0.3837], ["Y", 0.1137, 0.1656, 0.6044], ["Y", 0.0267, 0.9382, 0.4817], ["Y", 0.9561, 0.6085, 0.5038], ["O", 0.6612, 0.5686, 0.6328], ["O", 0.394, 0.5588, 0.8341], ["O", 0.5024, 0.9553, 0.708], ["Y", 0.0685, 0.6445, 0.7155], ["Y", 0.7009, 0.9166, 0.7211], ["O", 0.6782, 0.392, 0.7209], ["Y", 0.5467, 0.7371, 0.3517], ["Y", 0.3289, 0.2598, 0.5063], ["O", 0.9137, 0.7966, 0.552], ["O", 0.9335, 0.6035, 0.7898], ["Y", 0.0906, 0.6091, 0.8462], ["Y", 0.9698, 0.283, 0.7296], ["O", 0.3434, 0.313, 0.5945], ["Y", 0.3875, 0.3336, 0.2769], ["O", 0.4174, 0.8154, 0.4811], ["O", 0.3007, 0.8945, 0.3688], ["O", 0.2696, 0.4135, 0.4771], ["O", 0.6181, 0.8777, 0.802], ["Y", 0.637, 0.3922, 0.3577], ["Y", 0.5216, 0.0254, 0.3532], ["Y", 0.3564, 0.9779, 0.5062], ["O", 0.1186, 0.9276, 0.769], ["O", 0.7478, 0.4753, 0.5342], ["O", 0.655, 0.2435, 0.6257], ["Y", 0.4158, 0.1467, 0.6154], ["O", 0.7677, 0.7744, 0.7623], ["O", 0.8763, 0.4558, 0.8818], ["O", 0.5837, 0.7693, 0.658], ["O", 0.0625, 0.65, 0.3758], ["O", 0.792, 0.236, 0.7842], ["O", 0.326, 0.6016, 0.587], ["O", 0.4738, 0.1981, 0.531], ["O", 0.1041, 0.1505, 0.5163], ["Y", 0.9462, 0.4214, 0.3868], ["Y", 0.7708, 0.1456, 0.5941], ["Y", 0.1151, 0.095, 0.729], ["O", 0.0348, 0.9477, 0.3837], ["O", 0.0635, 0.4805, 0.3062], ["O", 0.0681, 0.7104, 0.2652], ["H", 0.8354, 0.1894, 0.2362], ["H", 0.7504, 0.7239, 0.3046], ["H", 0.0718, 0.764, 0.2351], ["H", 0.9119, 0.0115, 0.2589], ["H", 0.0601, 0.4283, 0.9172], ["H", 0.0873, 0.8156, 0.9151], ["H", 0.0014, 0.1753, 0.9207], ["H", 0.8571, 0.4234, 0.9178]]}, "structure_after_r2scan": {"lattice_angstrom": [[11.424, 0.0, 0.0], [-5.712, 9.894, 0.0], [0.0, 0.0, 25.163]], "sites_fractional": [["W", 0.2339, 0.7104, 0.0832], ["Se", 0.9011, 0.3777, 0.0165], ["Se", 0.8998, 0.3814, 0.147], ["W", 0.3996, 0.0445, 0.0832], ["Se", 0.0687, 0.7128, 0.0163], ["Se", 0.0656, 0.7101, 0.1485], ["W", 0.2325, 0.2106, 0.0837], ["Se", 0.8999, 0.8778, 0.0162], ["Se", 0.8997, 0.8783, 0.1492], ["W", 0.3999, 0.545, 0.0845], ["Se", 0.068, 0.2123, 0.017], ["Se", 0.0655, 0.2107, 0.1498], ["W", 0.5659, 0.8772, 0.0828], ["Se", 0.2359, 0.5452, 0.0174], ["Se", 0.2335, 0.5444, 0.1512], ["W", 0.5681, 0.3781, 0.0822], ["Se", 0.2335, 0.0452, 0.0168], ["Se", 0.2329, 0.0442, 0.1501], ["W", 0.7329, 0.711, 0.0827], ["Se", 0.3991, 0.3783, 0.0173], ["Se", 0.4019, 0.3769, 0.1494], ["W", 0.8998, 0.0448, 0.0826], ["Se", 0.5652, 0.7098, 0.0168], ["Se", 0.5678, 0.7125, 0.15], ["W", 0.7325, 0.2102, 0.0825], ["Se", 0.3992, 0.8776, 0.0166], ["Se", 0.3998, 0.8775, 0.1497], ["W", 0.8993, 0.5466, 0.0812], ["Se", 0.5658, 0.2101, 0.0162], ["Se", 0.5675, 0.2118, 0.1494], ["W", 0.0668, 0.8786, 0.0829], ["Se", 0.7322, 0.5454, 0.0151], ["Se", 0.7337, 0.5444, 0.1489], ["W", 0.0692, 0.3791, 0.0836], ["Se", 0.7326, 0.0437, 0.016], ["Se", 0.7322, 0.0436, 0.1486], ["Y", 0.0937, 0.4693, 0.6127], ["O", 0.9346, 0.4189, 0.6754], ["O", 0.5314, 0.077, 0.4392], ["Y", 0.648, 0.97, 0.4724], ["Y", 0.9132, 0.7165, 0.3569], ["Y", 0.3086, 0.9482, 0.7492], ["Y", 0.2308, 0.0494, 0.3698], ["O", 0.7771, 0.5233, 0.3112], ["Y", 0.7783, 0.464, 0.6222], ["Y", 0.0471, 0.8247, 0.6152], ["O", 0.1018, 0.2541, 0.6783], ["Y", 0.7283, 0.7814, 0.5923], ["O", 0.9991, 0.5857, 0.5844], ["O", 0.2201, 0.7232, 0.782], ["Y", 0.3912, 0.6184, 0.5065], ["O", 0.3137, 0.1309, 0.6972], ["Y", 0.6911, 0.5827, 0.7162], ["O", 0.9516, 0.0638, 0.287], ["Y", 0.6269, 0.1692, 0.7125], ["O", 0.1319, 0.4832, 0.9035], ["O", 0.7148, 0.2596, 0.3307], ["O", 0.4866, 0.16, 0.7805], ["Y", 0.6008, 0.6792, 0.8294], ["O", 0.7607, 0.4265, 0.4246], ["Y", 0.4215, 0.3071, 0.758], ["O", 0.895, 0.6589, 0.6733], ["O", 0.5625, 0.6249, 0.5426], ["Y", 0.8659, 0.0082, 0.3711], ["O", 0.4483, 0.501, 0.7167], ["Y", 0.3137, 0.5952, 0.7565], ["O", 0.2398, 0.0669, 0.4529], ["O", 0.9826, 0.2653, 0.5749], ["Y", 0.2106, 0.6982, 0.4318], ["O", 0.7686, 0.1855, 0.5028], ["O", 0.7714, 0.1041, 0.6784], ["O", 0.6101, 0.4902, 0.8065], ["Y", 0.3411, 0.4359, 0.3964], ["O", 0.8527, 0.7026, 0.4422], ["O", 0.2219, 0.2345, 0.7903], ["Y", 0.8294, 0.3906, 0.2667], ["O", 0.5191, 0.637, 0.4306], ["O", 0.2287, 0.3582, 0.2414], ["O", 0.7941, 0.8432, 0.865], ["O", 0.6933, 0.937, 0.5577], ["O", 0.221, 0.5951, 0.682], ["O", 0.4312, 0.179, 0.3244], ["O", 0.4094, 0.9532, 0.5829], ["Y", 0.6521, 0.5745, 0.4744], ["Y", 0.9276, 0.7925, 0.8142], ["Y", 0.065, 0.2884, 0.2953], ["O", 0.2024, 0.8264, 0.6726], ["O", 0.1942, 0.016, 0.5743], ["Y", 0.4365, 0.512, 0.6288], ["Y", 0.215, 0.7061, 0.311], ["Y", 0.7264, 0.3825, 0.8069], ["Y", 0.6399, 0.2731, 0.4862], ["O", 0.9697, 0.9582, 0.6469], ["O", 0.9055, 0.0587, 0.7653], ["O", 0.2924, 0.5998, 0.3694], ["Y", 0.1813, 0.3544, 0.8455], ["Y", 0.9933, 0.2472, 0.4827], ["O", 0.9767, 0.1828, 0.8831], ["O", 0.4895, 0.3726, 0.4391], ["O", 0.4907, 0.4866, 0.3278], ["Y", 0.7934, 0.026, 0.8354], ["Y", 0.3798, 0.7991, 0.6387], ["O", 0.8598, 0.0079, 0.4565], ["O", 0.1314, 0.7942, 0.4859], ["O", 0.9711, 0.242, 0.3844], ["O", 0.8769, 0.2311, 0.2414], ["O", 0.7453, 0.7756, 0.3282], ["O", 0.2265, 0.2509, 0.3436], ["O", 0.4383, 0.8292, 0.3021], ["O", 0.039, 0.4874, 0.4643], ["O", 0.0501, 0.7619, 0.879], ["O", 0.104, 0.4381, 0.7866], ["O", 0.6443, 0.937, 0.3814], ["Y", 0.097, 0.1518, 0.6021], ["Y", 0.0105, 0.927, 0.4783], ["Y", 0.9398, 0.6009, 0.5019], ["O", 0.6454, 0.5572, 0.6311], ["O", 0.3738, 0.5422, 0.8324], ["O", 0.4837, 0.9429, 0.7061], ["Y", 0.0504, 0.6323, 0.7143], ["Y", 0.6832, 0.904, 0.7187], ["O", 0.6652, 0.3805, 0.7177], ["Y", 0.5261, 0.7289, 0.3497], ["Y", 0.3115, 0.2496, 0.5039], ["O", 0.8967, 0.7805, 0.5479], ["O", 0.914, 0.5894, 0.7885], ["Y", 0.0705, 0.592, 0.8448], ["Y", 0.9515, 0.2695, 0.7274], ["O", 0.3263, 0.3038, 0.5925], ["Y", 0.3677, 0.3185, 0.2785], ["O", 0.4048, 0.8064, 0.4786], ["O", 0.2888, 0.8843, 0.3718], ["O", 0.2548, 0.4073, 0.476], ["O", 0.5985, 0.8609, 0.7995], ["Y", 0.6095, 0.3731, 0.3608], ["Y", 0.5151, 0.0251, 0.3519], ["Y", 0.3425, 0.9681, 0.502], ["O", 0.1003, 0.9132, 0.7681], ["O", 0.732, 0.4671, 0.5328], ["O", 0.6387, 0.2302, 0.6224], ["Y", 0.3967, 0.1334, 0.613], ["O", 0.7516, 0.7619, 0.7606], ["O", 0.857, 0.4357, 0.8793], ["O", 0.5678, 0.7585, 0.6556], ["O", 0.0481, 0.6387, 0.3752], ["O", 0.7723, 0.2193, 0.7818], ["O", 0.3113, 0.595, 0.5861], ["O", 0.4539, 0.1857, 0.5291], ["O", 0.0872, 0.139, 0.5137], ["Y", 0.9276, 0.4143, 0.3862], ["Y", 0.7586, 0.1349, 0.5925], ["Y", 0.0945, 0.0791, 0.7269], ["O", 0.013, 0.9344, 0.3829], ["O", 0.0245, 0.4632, 0.2997], ["O", 0.0723, 0.7778, 0.2825], ["H", 0.832, 0.1347, 0.2465], ["H", 0.7195, 0.7065, 0.301], ["H", 0.0582, 0.8093, 0.249], ["H", 0.9374, 0.9906, 0.2642], ["H", 0.0532, 0.419, 0.923], ["H", 0.0469, 0.7829, 0.9157], ["H", 0.9838, 0.1526, 0.9181], ["H", 0.8498, 0.3787, 0.9086]]}, "definitions": "The barrier for holes is the channel's valence edge less the insulator's, and that for electrons is the insulator's conduction edge less the channel's. By our own rule, the glass's valence edge passes over one filled level for every 20 anions, which in oxides usually puts it 0.2 to 0.7 eV under the highest, and with nitrogen can put it further. Its conduction edge passes over up to as many empty levels that are spread over fewer than ten atoms.", "run_times": ["r²SCAN and HSE06 on the channel in our DFT code, 2 runs (3 to 12 atoms): 24 to 45 s each on 16 vCPUs (AMD EPYC, Intel Xeon).", "melt, quench and vibrations of the glass with PET-MAD, 6 runs (100 atoms): 794 to 1,457 s each on 4 vCPUs (AMD EPYC, Intel Xeon).", "r²SCAN relaxation of the glass in our DFT code, 6 runs (100 atoms): 71 to 793 s each on 16 vCPUs (AMD EPYC, Intel Xeon).", "levels of the glass in our DFT code, once with HSE06 and twice with dielectric-dependent PBE0, 6 runs (100 atoms): 268 to 374 s each on 16 vCPUs (AMD EPYC, Intel Xeon).", "melt and quench of the film with PET-MAD, 16 runs (127 atoms): 957 to 2,877 s each on 4 vCPUs (AMD EPYC, Intel Xeon).", "relaxation of the sheet on the film with PET-MAD and D3, 16 runs (163 atoms): 288 to 677 s each on 4 vCPUs (AMD EPYC).", "r²SCAN+rVV10 relaxation of the stack in our DFT code, 16 runs (163 atoms): 70 to 214 s each on 16 vCPUs (AMD EPYC, Intel Xeon)."]}